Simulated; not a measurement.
{"formula": "SrYAuTe2Se", "space_group": "Cmcm", "property": "Mössbauer parameters", "of": {"nucleus": "197Au"}, "method": {"name": "r²SCAN+rVV10", "program": "dft", "known_error": "Those of linear gold(I) were 11 to 38% too small, and those of square-planar gold(III) up to 1.9 mm/s off, most of all where the measured one is near zero."}, "notes": ["Spin–orbit coupling is left out, which can move the gradients at and beside Au and Te. In our tests it moved some heavy elements' by next to nothing, and Bi's in Bi₂Se₃ by over half.", "The remaining notes are on the crystal's structure and ground state.", "Without spin–orbit coupling, a narrow gap in r²SCAN+rVV10 of a compound of Sb, Te, Hg or Tl can be too wide as well as too narrow.", "With spin–orbit coupling a gap in r²SCAN+rVV10 is usually too narrow, so it needn't be nearer the real one than the gap without."], "values": {"sites": {"Au": {"isomer_shift_mm_per_s": null, "quadrupole_splitting_mm_per_s": -0.62, "Vzz_1e21_V_per_m2": -5.39, "asymmetry": 0.71, "Vzz_axis": "along c"}}}, "structure": {"cell": {"a": 4.325, "b": 14.495, "c": 10.779}, "sites": [["Sr", "4c", 0, 0.2606, 0.25], ["Y", "4a", 0, 0, 0], ["Au", "4c", 0, 0.5267, 0.25], ["Te", "8f", 0, 0.3523, 0.5553], ["Se", "4c", 0, 0.9185, 0.25]], "relaxed_in": "r²SCAN+rVV10", "starting_structure": "a calculated one from the Open Quantum Materials Database"}, "ground_state": {"method": "r²SCAN+rVV10", "program": "dft", "energy_above_hull_meV_per_atom": 63, "magnetic_order": "none"}, "notes_on_the_results": {"notes": ["The parameters are for atoms at rest. Velocities are for the γ ray of 77.3 keV. The splitting has the sign of eQVzz, for the ground level's tabulated quadrupole moment Q of +547 mb (Stone, IAEA, INDC(NDS)-0833, 2021).", "At Au the isomer shift comes out as −0.95 mm/s.", "By Löwdin's projections in the DFT code, Au's d orbitals hold 9.75 electrons, and dxy + dx²−y² − (dxz + dyz)/2 − dz² is +0.02, with z along the axis of Vzz. These counts move charge from anions to cations, so they compare only between sites with like neighbours, and to about 0.03 electron. A positive imbalance makes Vzz more positive, but uneven p orbitals, which aren't counted, often outweigh it.", "The isomer shift is against a source in Pt, from the density at the nucleus by a straight line that is fitted to the measured shifts of 12 sites. It misses those by nearly a fifth of their range, so the shift isn't given as a value."]}, "run_times": {"this_property": ["r²SCAN+rVV10 single point with electric field gradients (12 atoms, 120 k-points): 38 s on 4 vCPUs (Intel Xeon).", "r²SCAN+rVV10 single point (12 atoms, 120 k-points): 62 s on 4 vCPUs (Intel Xeon).", "Together these used 6.7 vCPU-minutes."]}}